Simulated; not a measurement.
{"material": "amorphous SiO₂/largely crystalline HfO₂ with an oxide layer of 75% Ta and 25% B", "family": "dipole layers between amorphous silica and largely crystalline hafnia", "design": {"dopant": "Ta", "codopant": "B", "share": 25}, "added_cations_1e14_per_cm2": {"B": 1.81, "Ta": 5.44}, "method": "Learned potentials made this structure. NEP89 quenched the two films, and PET-MAD relaxed them, and then, with every mass set to 25 u, melted the middle of the stack at 5000 K, held it at 3200 K for 4.5 ps, cooled it to 1400 K in 9 ps and then to 100 K, and relaxed it. r²SCAN at 500 eV (PAW, Γ point, dipole correction) then relaxed it for up to 12 steps, towards 0.12 eV/Å. Atoms tagged 0 stayed where the potentials put them, and those tagged 2 moved as one body. The undoped stacks' and crystalline oxides' values were calculated beforehand in the DFT code, with the same PAW files. A threshold shift is the vacuum step of a blank, which is the same stack with a layer of HfO₂, less this stack's.", "check_against_measurements": "This method missed its check: for six elements, differences between mean shifts were 0.32 V off, where 0.25 was allowed and predicting no change gives 0.44. That supports a large change's direction, and not its size. The other quantities are unchecked.", "limits": "There is no silicon channel, gate metal or fixed charge, and the layer was put at the interface by hand. The potentials have no explicit long-range electrostatics. PET-MAD's energies favour large dipoles more than r²SCAN's do, so it probably exaggerates differences between layers. The slab's free faces can set its gap. The melt's height is fixed by an assumed volume for each oxide, which the added thickness mostly repeats.", "note": "This is one small glass. Its step scatters from glass to glass by 0.6 to 1.2 V, depending on the layer, so only the mean of many is a prediction. A state's shares are as the DFT code divides it among the atoms, and another division would give other shares.", "zero_of_the_shifts": "The blank only adds HfO₂ to HfO₂, which should shift nothing, yet its vacuum step lies 0.26 ± 0.05 V from that of the stack with no layer, for an unknown cause. So the zero of these shifts is unsure by about that much, and those from the blank were mostly more negative than the measured ones. This layer's mean shift is negative from the blank and positive from the stack with no layer, so the calculation doesn't show which way it moves a threshold.", "threshold_shift_of_all_cells_V": {"mean": -0.189, "standard_error": 0.071, "cells": 127, "mean_from_the_stack_with_no_layer": 0.075}, "r2SCAN": {"vacuum_step_hafnia_less_silica_eV": -1.339, "slab_gap_eV": 3.703, "highest_filled_state_shares": {"O": 0.94, "Si": 0.0, "Hf": 0.03, "Ta": 0.01, "B": 0.01}, "lowest_empty_state_shares": {"O": 0.34, "Si": 0.0, "Hf": 0.07, "Ta": 0.59, "B": 0.0}, "threshold_shift_V": 0.05, "largest_force_left_eV_per_angstrom": 0.081, "dopants": {"B": {"effective_coordination_number": 2.98, "oxygen_bond_angstrom": 1.372, "share_of_its_oxygens_on_Si": 0.33, "share_of_its_oxygens_on_Hf": 0.33}, "Ta": {"effective_coordination_number": 4.89, "oxygen_bond_angstrom": 1.94, "share_of_its_oxygens_on_Si": 0.04, "share_of_its_oxygens_on_Hf": 0.72}}, "Si_O_Si_bridges": 46, "oxygens_on_one_Si": 4, "O_O_bonds": 0}, "structure_from_the_learned_potentials": {"cell_angstrom": [10.5, 10.5, 29.0], "elements": "O O O Si O Si Si Si Si O O O Si O O Si O O Si O Si O O Si O Si O Si O Si O O O O O Si O O Si O Si O O O O O O Si O O O O O O O Si O Si Si Si Si O Si O O O O O Si O O O O Hf O Hf Hf O O O O O O O O O Hf Hf O O O Hf O Hf O O O O Hf O Hf O O O Hf O Hf Hf O O O O Hf Hf Hf O Hf Hf O Hf O O O Hf Hf Hf O O O Hf O Hf O O O O O O O O Hf O O O Ta Ta O O Ta O O O O O B O O O O B O O O Ta O O O Ta O Ta", "tags": "10100111100101111100001100001000111111010101001000010001111010110101010022122122122221112121112222212211211121221221111211112212122111212111122211111111111111111111111111", "positions_angstrom": [[3.215, 5.341, 9.639], [8.64, 5.703, 7.31], [2.255, 9.785, 8.884], [5.654, 4.928, 6.501], [6.681, 10.021, 8.61], [6.029, 0.975, 8.854], [0.769, 3.837, 11.774], [3.73, 6.408, 10.742], [1.778, 4.895, 9.018], [6.353, 4.644, 7.947], [8.553, 8.902, 7.192], [1.39, 2.378, 12.073], [1.719, 0.686, 8.292], [8.339, 0.671, 11.765], [8.076, 5.98, 11.898], [9.394, 10.002, 11.276], [4.638, 0.833, 9.658], [0.423, 10.46, 11.561], [2.967, 1.622, 5.722], [2.766, 3.223, 5.411], [8.082, 9.222, 8.69], [2.188, 3.916, 7.78], [7.349, 7.981, 9.558], [1.616, 1.012, 11.225], [8.873, 7.211, 5.163], [7.969, 4.474, 8.157], [9.904, 9.843, 5.151], [2.728, 4.519, 6.365], [9.683, 3.884, 11.974], [0.227, 0.651, 5.692], [0.451, 7.987, 6.533], [4.494, 1.259, 5.229], [7.287, 3.298, 11.866], [9.221, 9.852, 9.64], [8.339, 4.51, 9.719], [3.145, 8.467, 8.952], [1.459, 1.495, 9.661], [8.521, 10.032, 14.701], [8.563, 2.838, 5.769], [3.08, 0.387, 11.625], [8.208, 5.837, 5.74], [7.043, 1.811, 9.793], [2.876, 1.287, 7.316], [5.703, 1.194, 12.029], [8.455, 3.114, 7.383], [5.592, 3.574, 5.635], [1.359, 4.912, 12.824], [9.53, 8.482, 5.979], [0.432, 0.506, 7.308], [6.58, 5.996, 5.692], [1.726, 0.815, 5.03], [2.863, 7.758, 10.393], [4.114, 5.325, 6.626], [0.811, 6.047, 8.319], [7.326, 1.817, 5.354], [8.289, 7.386, 12.682], [5.356, 9.302, 11.13], [4.642, 0.267, 11.19], [5.775, 8.171, 10.004], [1.43, 6.865, 7.067], [7.13, 1.738, 11.428], [1.761, 5.754, 5.916], [8.317, 4.461, 11.348], [0.967, 4.236, 10.219], [8.563, 4.352, 5.084], [5.311, 6.719, 10.596], [5.712, 1.647, 7.468], [4.748, 8.506, 8.778], [5.797, 2.002, 5.897], [9.205, 8.503, 11.91], [2.737, 7.598, 7.697], [9.898, 2.016, 5.388], [8.165, 3.016, 22.156], [9.639, 10.016, 23.541], [2.063, 6.263, 18.368], [9.641, 3.016, 23.541], [1.802, 8.265, 22.438], [1.513, 8.158, 20.218], [0.435, 4.764, 23.909], [2.915, 6.515, 22.153], [1.493, 4.726, 20.348], [5.636, 6.517, 21.959], [8.494, 1.267, 23.97], [3.243, 4.766, 23.967], [8.163, 6.519, 22.157], [10.062, 4.37, 15.671], [2.871, 1.244, 18.541], [2.92, 8.222, 18.619], [0.434, 8.266, 23.912], [6.852, 8.318, 20.268], [5.635, 10.016, 21.96], [5.5, 10.038, 19.852], [6.742, 4.82, 20.325], [0.382, 6.353, 19.789], [0.388, 3.015, 21.953], [5.683, 1.265, 23.916], [2.917, 3.016, 22.153], [8.494, 8.268, 23.97], [4.389, 3.014, 23.543], [4.29, 9.922, 18.119], [7.052, 1.267, 22.445], [3.242, 1.266, 23.966], [6.772, 3.134, 18.446], [3.28, 9.478, 14.378], [7.054, 4.767, 22.443], [5.875, 9.987, 15.503], [5.434, 6.602, 19.906], [0.246, 10.015, 19.776], [0.386, 10.014, 21.954], [7.474, 5.221, 16.578], [0.386, 6.516, 21.954], [8.495, 4.768, 23.969], [8.019, 1.498, 18.544], [7.05, 8.267, 22.446], [1.804, 4.764, 22.438], [1.54, 1.217, 20.294], [9.787, 0.421, 16.047], [9.396, 6.178, 15.975], [3.188, 1.021, 16.423], [4.386, 10.015, 23.544], [9.534, 6.334, 18.087], [8.034, 8.005, 16.575], [2.879, 8.42, 16.527], [8.109, 4.757, 18.704], [1.803, 1.266, 22.437], [9.639, 6.516, 23.541], [9.497, 8.252, 19.88], [5.684, 4.765, 23.914], [9.507, 4.844, 20.175], [4.387, 6.514, 23.544], [5.638, 3.015, 21.959], [5.319, 3.105, 19.812], [4.07, 2.922, 18.154], [6.745, 1.271, 20.28], [3.241, 8.266, 23.965], [4.696, 7.18, 18.008], [0.434, 1.267, 23.909], [4.267, 1.234, 20.0], [0.362, 2.121, 15.947], [9.557, 1.175, 19.879], [0.206, 3.029, 19.875], [2.914, 10.016, 22.154], [8.163, 10.017, 22.157], [5.682, 8.266, 23.918], [1.703, 8.311, 14.918], [5.785, 6.171, 16.736], [1.796, 7.16, 13.409], [8.774, 7.074, 14.221], [7.214, 8.774, 14.912], [1.791, 4.084, 16.322], [3.412, 5.906, 12.231], [5.743, 7.279, 15.319], [8.162, 1.304, 16.63], [4.281, 4.945, 19.532], [2.188, 5.989, 12.842], [0.62, 7.139, 15.92], [1.732, 9.975, 18.417], [4.316, 5.008, 16.592], [1.673, 2.964, 18.489], [0.551, 3.473, 15.972], [0.589, 9.734, 14.922], [4.243, 8.314, 20.188], [6.945, 8.234, 13.093], [4.033, 9.972, 16.002], [9.591, 9.825, 17.892], [7.072, 9.972, 18.455], [9.315, 3.15, 18.36], [2.88, 4.477, 17.825], [6.98, 6.639, 18.504], [8.152, 8.39, 18.545]]}, "structure_after_r2SCAN": {"cell_angstrom": [10.5, 10.5, 29.0], "elements": "O O O Si O Si Si Si Si O O O Si O O Si O O Si O Si O O Si O Si O Si O Si O O O O O Si O O Si O Si O O O O O O Si O O O O O O O Si O Si Si Si Si O Si O O O O O Si O O O O Hf O Hf Hf O O O O O O O O O Hf Hf O O O Hf O Hf O O O O Hf O Hf O O O Hf O Hf Hf O O O O Hf Hf Hf O Hf Hf O Hf O O O Hf Hf Hf O O O Hf O Hf O O O O O O O O Hf O O O Ta Ta O O Ta O O O O O B O O O O B O O O Ta O O O Ta O Ta", "tags": "10100111100101111100001100001000111111010101001000010001111010110101010022122122122221112121112222212211211121221221111211112212122111212111122211111111111111111111111111", "positions_angstrom": [[3.206, 5.347, 9.646], [8.64, 5.703, 7.31], [2.246, 9.783, 8.88], [5.654, 4.928, 6.501], [6.681, 10.021, 8.61], [6.027, 0.975, 8.853], [0.764, 3.834, 11.755], [3.722, 6.418, 10.743], [1.777, 4.895, 9.014], [6.353, 4.644, 7.947], [8.553, 8.902, 7.192], [1.417, 2.395, 12.074], [1.719, 0.686, 8.292], [8.316, 0.657, 11.777], [8.121, 5.968, 11.897], [9.387, 10.005, 11.281], [4.636, 0.828, 9.655], [0.406, 10.494, 11.574], [2.967, 1.622, 5.722], [2.766, 3.223, 5.411], [8.082, 9.222, 8.69], [2.188, 3.916, 7.78], [7.345, 7.985, 9.559], [1.615, 1.023, 11.229], [8.873, 7.211, 5.163], [7.969, 4.474, 8.157], [9.904, 9.843, 5.151], [2.728, 4.519, 6.365], [9.678, 3.83, 11.954], [0.227, 0.651, 5.692], [0.451, 7.987, 6.533], [4.494, 1.259, 5.229], [7.274, 3.3, 11.863], [9.216, 9.852, 9.647], [8.344, 4.504, 9.717], [3.143, 8.47, 8.947], [1.457, 1.495, 9.662], [8.597, 9.955, 14.745], [8.563, 2.838, 5.769], [3.072, 0.383, 11.621], [8.208, 5.837, 5.74], [7.04, 1.806, 9.798], [2.876, 1.287, 7.316], [5.688, 1.206, 12.026], [8.455, 3.114, 7.383], [5.592, 3.574, 5.635], [1.317, 4.947, 12.785], [9.53, 8.482, 5.979], [0.432, 0.506, 7.308], [6.58, 5.996, 5.692], [1.726, 0.815, 5.03], [2.858, 7.767, 10.391], [4.114, 5.325, 6.626], [0.811, 6.047, 8.319], [7.326, 1.817, 5.354], [8.33, 7.367, 12.692], [5.359, 9.308, 11.134], [4.636, 0.272, 11.188], [5.773, 8.178, 10.006], [1.43, 6.865, 7.067], [7.118, 1.737, 11.431], [1.761, 5.754, 5.916], [8.321, 4.444, 11.343], [0.956, 4.228, 10.203], [8.563, 4.352, 5.084], [5.303, 6.728, 10.602], [5.712, 1.647, 7.468], [4.746, 8.509, 8.779], [5.797, 2.002, 5.897], [9.225, 8.504, 11.922], [2.737, 7.598, 7.697], [9.898, 2.016, 5.388], [8.214, 2.903, 22.196], [9.688, 9.902, 23.581], [2.132, 6.152, 18.41], [9.69, 2.902, 23.581], [1.851, 8.152, 22.478], [1.57, 8.052, 20.25], [0.484, 4.65, 23.949], [2.964, 6.402, 22.193], [1.559, 4.618, 20.39], [5.685, 6.404, 21.999], [8.543, 1.153, 24.01], [3.292, 4.652, 24.007], [8.212, 6.405, 22.197], [10.177, 4.349, 15.682], [2.938, 1.144, 18.58], [2.982, 8.112, 18.649], [0.483, 8.153, 23.952], [6.915, 8.199, 20.303], [5.684, 9.902, 22.0], [5.55, 9.924, 19.894], [6.808, 4.714, 20.358], [0.453, 6.243, 19.822], [0.437, 2.901, 21.993], [5.732, 1.152, 23.956], [2.966, 2.902, 22.193], [8.543, 8.154, 24.01], [4.438, 2.901, 23.583], [4.361, 9.796, 18.156], [7.101, 1.153, 22.485], [3.29, 1.153, 24.006], [6.843, 3.018, 18.487], [3.362, 9.405, 14.421], [7.103, 4.653, 22.483], [5.961, 9.907, 15.559], [5.494, 6.488, 19.944], [0.312, 9.911, 19.814], [0.435, 9.901, 21.994], [7.56, 5.125, 16.616], [0.435, 6.403, 21.994], [8.544, 4.655, 24.009], [8.09, 1.378, 18.603], [7.099, 8.154, 22.486], [1.853, 4.65, 22.478], [1.601, 1.116, 20.324], [9.837, 0.38, 16.08], [9.464, 6.131, 16.0], [3.26, 0.928, 16.48], [4.435, 9.902, 23.584], [9.605, 6.229, 18.123], [8.111, 7.926, 16.617], [2.951, 8.332, 16.554], [8.187, 4.643, 18.736], [1.852, 1.153, 22.477], [9.688, 6.403, 23.581], [9.557, 8.152, 19.908], [5.732, 4.652, 23.954], [9.575, 4.739, 20.208], [4.436, 6.401, 23.584], [5.687, 2.901, 21.999], [5.396, 2.99, 19.85], [4.146, 2.81, 18.201], [6.804, 1.162, 20.321], [3.29, 8.152, 24.005], [4.762, 7.064, 18.046], [0.483, 1.153, 23.949], [4.331, 1.116, 20.039], [0.415, 2.074, 15.974], [9.616, 1.063, 19.953], [0.277, 2.918, 19.917], [2.963, 9.902, 22.194], [8.212, 9.903, 22.197], [5.731, 8.152, 23.958], [1.758, 8.292, 14.955], [5.867, 6.064, 16.771], [1.782, 7.158, 13.436], [8.814, 7.031, 14.232], [7.286, 8.696, 14.943], [1.889, 3.993, 16.346], [3.394, 5.928, 12.234], [5.825, 7.197, 15.373], [8.218, 1.229, 16.68], [4.346, 4.829, 19.574], [2.164, 6.006, 12.828], [0.644, 7.153, 15.979], [1.8, 9.87, 18.457], [4.407, 4.888, 16.635], [1.741, 2.867, 18.523], [0.638, 3.42, 15.989], [0.683, 9.738, 14.957], [4.299, 8.198, 20.228], [6.984, 8.202, 13.117], [4.117, 9.887, 16.053], [9.643, 9.774, 17.946], [7.121, 9.86, 18.498], [9.385, 3.028, 18.416], [2.966, 4.365, 17.858], [7.042, 6.531, 18.534], [8.208, 8.288, 18.591]]}, "run_times": ["melt and quench of 2 cells with the learned potential PET-MAD, 64 runs (170 atoms): 2,229 to 7,857 s each on 4 vCPUs (AMD EPYC, Intel Xeon).", "r²SCAN relaxation, 128 runs (170 atoms): 117 to 1,176 s each on 16 vCPUs (AMD EPYC, Intel Xeon).", "HSE06 single point, 4 runs (170 atoms): 427 to 1,407 s each on 16 vCPUs (AMD EPYC, Intel Xeon)."]}